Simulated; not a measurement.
{"formula": "Hf2Ga2Al3", "space_group": "C2/m", "property": "optical response and colour of a metal", "method": {"name": "r²SCAN", "program": "dft", "known_error": "In our tests on 21 metals, its reflectance near 633 nm missed the measured one by 4 percentage points in the median, but by 19 to 28 in copper, TiN and AuAl₂, and in an earlier test by 38 in VN."}, "notes": ["The spectrum is that of independent particles, without local fields or spin–orbit coupling. The free electrons' damping isn't calculated, but taken as 0.1 eV. The transitions between bands are smeared by 0.1 eV, and their lifetimes, which would smooth peaks and dips, are left out.", "A reflectance is a flat surface's at normal incidence, and the colour is that of its mirror reflection in daylight. They and ε are means over polarisations. The film is free-standing and has that mean ε, and the sunlight is AM1.5G. The sphere is far smaller than the wavelength, and a value for a range is a mean over photon energy. The dip is the lowest clear local minimum from 390 to 750 nm, and its place is only rough.", "The lowest plasmon is taken as the first energy at which ε₁ rises through zero with an ε₂ under 2, or under 5 if that zero is sharp. The strongest peak of energy loss can lie far higher. Over 8 eV ε₁ often grazes zero, so the plasmon can be many eV wide, and another zero could have counted. Its energy hasn't been tested against measurement."], "values": {"unscreened_plasma_energy_of_free_electrons_eV": 4.16, "least_unscreened_plasma_energy_over_polarisations_eV": 3.89, "polarisation_of_plasmon_and_onset": "in the direction in which the crystal conducts best", "lowest_plasmon_eV": 16.25, "interband_onset_eV": null, "reflectance_percent": {"450 nm": 52, "550 nm": 50, "633 nm": 51, "650 nm": 51}, "permittivity_at_633_nm": {"ε1": 6.0, "ε2": 21}, "dip_in_reflectance": {"wavelength_nm": 590, "reflectance_percent": 50}, "interband_ε2": {"0.5 eV": 33, "0.75 eV": 29, "1 eV": 28, "1.25 eV": 31, "1.5 eV": 30, "2 eV": 21, "3 eV": 22, "5 eV": 12}, "colour_CIELAB": {"L*": 77, "a*": 0, "b*": -2, "C*": 2}, "sunlight_absorbed_by_an_opaque_piece_percent": 44, "daylight_through_a_10_nm_film_percent": 20, "width_of_hyperbolic_range_eV": 0.0, "absorption_of_a_small_sphere_in_water_um2_per_um3": {"400 to 700 nm": 10, "700 to 1350 nm": 4.3}, "mean_interband_ε2_from_800_to_2500_nm": 30}, "structure": {"cell": {"a": 9.697, "b": 3.945, "c": 6.309, "beta": 98.05}, "sites": [["Hf", "4i", 0.3904, 0, 0.6927], ["Ga", "4i", 0.1047, 0, 0.6287], ["Al", "2a", 0, 0, 0], ["Al", "4i", 0.3019, 0, 0.1359]], "relaxed_in": "r²SCAN", "starting_structure": "a calculated one from the Alexandria database"}, "ground_state": {"method": "r²SCAN", "program": "dft", "energy_above_hull_meV_per_atom": 42, "magnetic_order": "none"}, "notes_on_the_results": {"notes": ["The free electrons' plasma energy is 4.16 eV (4.6 at 38° from a, 4.0 along b and 3.9 at 46° from c). The plasmon is given for light polarised in the direction in which the crystal conducts best. That polarisation's ε₁ first rises through zero at 0.80 eV, but with an ε₂ of 26 that is too damped to count as a plasmon. The lowest zero that is sharp, or has little loss, is the plasmon at 16.25 eV.", "Up to 8 eV, the mean ε₂ of the transitions between bands has a local peak of 32 at 1.4 eV. For light polarised in the direction in which the crystal conducts best, the ε₂ of the transitions between bands is already over 1 at 0.3 eV, the lowest energy that is looked at, so no onset is given. A clear window, in which it stays under 1 just above the plasmon, is looked for only where the plasmon lies under 5 eV.", "At 633 nm, depending on the polarisation, the reflectance runs from 49 to 55%, a contrast of 6 points.", "The absorption of a small sphere of it in water has no strong, clear peak between 0.5 and 5 eV, but rises to 43 μm² per μm³ by 5 eV. The sphere's plasmon needs ε₁ near −3.5 and a small ε₂.", "From 3.10 eV to 3.96 eV, ε₁ is negative for one polarisation and positive for another, and that is the widest of several such stretches. But to count as hyperbolic it has to be larger in size than ε₂ in both, and no such range is 0.05 eV wide. Within that stretch it comes nearest at 3.24 eV, where ε is −3.8 + 23i at 37° from c and 3.6 + 23i at 45° from a."]}, "run_times": {"this_property": ["r²SCAN single point with independent-particle optics (7 atoms, 576 k-points, 90 bands, k·p interpolation between the k-points): 84 s on 4 vCPUs (AMD EPYC)."]}}